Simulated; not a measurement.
{"material": "Fm-3m HfC(100) on Fm-3m Cu(100)", "family": "joints between two conductors", "design": {"substrate": "Cu", "film": "HfC", "fit": 1}, "method": "One abrupt interface between two stoichiometric slabs in vacuum, at 0 K, with the film strained to the substrate. Indices are on the axes of each space group's standard setting. Each crystal was relaxed beforehand in r²SCAN+rVV10 in VASP. The learned potential PET-MAD ranked its faces and endings, and with D3 chose the arrangement, and but for magnetic metals and some other magnets set the film's thinning and inner displacements and each slab's far face, which DFT holds as they are. r²SCAN+rVV10 in our DFT code (PAW, 480 eV, dipole correction) relaxed up to 6 Å on each side of the interface, and the same atoms of each slab alone, for up to three pairs of endings. The values are those of the pair with the highest work of separation less the cost of its two cuts, which is the potential's less what the bare slabs gain in DFT.", "check_against_measurements": {"summary": "The works were compared with published values for 30 pairs. The 6 pairs of solid elements, whose values rest on estimated surface energies, were 0.27 J/m² off (root mean square), but the 24 of a metal on a carbide, nitride or boride, mostly measured as liquid drops and then raised by 28% (the median by which the solid metals' calculated surface energies exceed their liquids' measured surface tensions), were 1.3 J/m² too high on average, and their differences hardly beat predicting none (1.15 against 1.26 J/m²). The work functions of 41 faces, nearly all of elements, were 0.31 eV off, and 0.11 eV too low on average. Works between other compounds, and the distance, are unchecked. About a fifth of the library was added after this comparison: most of its magnets, ordered alloys and semimetals, every crystal of over 24 atoms, and those with Pr, Nd or a noble gas.", "properties": {"work of separation": {"bar": "missed, with an error in a change of 1.18 J/m², against a bar of 0.45 and 1.44 for predicting no change", "least_change_taken_as_resolved": "1.45 J/m²"}, "contact potential": {"bar": "missed, with an error in a change of 0.41 eV, against a bar of 0.30 and 0.82 for predicting no change", "least_change_taken_as_resolved": "0.45 eV"}}}, "warnings": ["Nothing tests how far the two crystals would react in time, or whether this interface could be grown. Other faces, endings or oxygen contents can give very different values."], "substrate": {"formula": "Cu", "space_group": "Fm-3m", "lattice_lengths_A": [3.569, 3.569, 3.569], "face": "(100)", "cells_in_the_ending": 1, "outer_planes_before_relaxing": "Cu, Cu at 1.8 Å", "bare_work_function_eV": 4.68}, "film": {"formula": "HfC", "space_group": "Fm-3m", "lattice_lengths_A": [4.632, 4.632, 4.632], "face": "(100)", "cells_in_the_ending": 1, "outer_planes_before_relaxing": "HfC, HfC at 2.3 Å", "on_the_relaxed_bare_face": "each element's outermost atom lies at a depth of 0.0 Å for C and 0.0 Å for Hf", "note": "The lattice lengths are the unstrained crystal's, and the bare levels the strained film's.", "bare_work_function_eV": 3.97}, "fit": "5 cells of HfC(100) on 8 of Cu(100), with [031] along [001], in 51.0 Å² and 106 atoms; the film is strained by −2.5% and −2.5% in the plane and +1.0% along its normal", "values": {"work_of_separation_J_per_m2": 2.34, "shortest_distance_across_A": 2.02, "contact_potential_eV": -0.71}, "standard_errors": {}, "definitions": {"work_of_separation_J_per_m2": "The energy to part the interface into two relaxed slabs, with the film still strained.", "shortest_distance_across_A": "The shortest distance between an atom of the substrate and one of the film.", "contact_potential_eV": "The film's work function less the substrate's, on the bare faces that join."}, "search": ["the learned potential PET-MAD, with D3's dispersion, relaxed 32 placings, and has a work of separation of 2.63 J/m² for this one", "HfC ends, before relaxing and in one cell of its face, in HfC, HfC at 2.3 Å"], "other_endings": [], "bonding": "shortest distance across 2.02 Å (C–Cu, the film's atom first); contacts within 1.17 times their covalent radii and 0.7 Å of both atoms' shortest: C–Cu 9.8 per nm² at 2.02–2.24 Å, Hf–Cu 17.7 per nm² at 2.62–2.78 Å", "structure": {"cell_A": [[5.048, 5.048, 0.0], [-5.048, 5.048, 0.0], [0.0, 0.0, 35.84]], "symbols": "Cu Cu Cu Cu Cu Cu Cu Cu Cu Cu Cu Cu Cu Cu Cu Cu Cu Cu Cu Cu Cu Cu Cu Cu Cu Cu Cu Cu Cu Cu Cu Cu Cu Cu Cu Cu Cu Cu Cu Cu Cu Cu Cu Cu Cu Cu Cu Cu Cu Cu Cu Cu Cu Cu Cu Cu Hf C Hf C Hf C Hf C Hf C Hf C Hf C Hf C Hf C Hf C Hf C Hf C Hf C Hf C Hf C Hf C Hf C Hf C Hf C Hf C Hf C Hf C Hf C Hf C Hf C", "substrate_atoms": 56, "positions_from_the_learned_potential_A": [[2.52, 7.57, 6.9], [-1.26, 3.78, 8.61], [-2.52, 2.52, 10.39], [-1.26, 3.79, 12.15], [2.52, 7.57, 13.86], [-1.26, 3.84, 15.76], [2.51, 7.57, 17.47], [-2.52, 5.05, 6.9], [-1.26, 6.31, 8.61], [-2.52, 5.05, 10.39], [-1.26, 6.31, 12.15], [-2.49, 5.07, 13.9], [-1.21, 6.3, 15.76], [-2.67, 5.19, 17.5], [0.0, 10.09, 6.9], [-3.79, 6.31, 8.61], [0.0, 0.0, 10.39], [1.26, 1.26, 12.15], [-5.05, 5.05, 13.92], [1.32, 1.36, 15.59], [0.0, 0.01, 16.97], [0.0, 2.52, 6.9], [1.26, 3.78, 8.61], [0.0, 2.52, 10.39], [1.26, 3.79, 12.15], [-0.02, 2.55, 13.9], [1.21, 3.79, 15.75], [-0.16, 2.37, 17.48], [0.0, 5.05, 6.9], [1.26, 6.31, 8.61], [0.0, 5.05, 10.39], [1.26, 6.31, 12.15], [-0.0, 5.04, 13.93], [1.25, 6.25, 15.75], [0.01, 5.03, 17.67], [0.0, 7.57, 6.9], [1.26, 8.83, 8.61], [0.0, 7.57, 10.39], [1.26, 8.83, 12.15], [0.02, 7.54, 13.9], [-3.69, 3.74, 15.58], [0.13, 7.72, 17.48], [-2.52, 7.57, 6.9], [-1.26, 8.83, 8.61], [2.52, 2.52, 10.39], [3.79, 3.79, 12.15], [-2.52, 7.57, 13.85], [-1.3, 8.73, 15.58], [-2.51, 7.58, 17.47], [2.52, 5.05, 6.9], [3.79, 6.31, 8.61], [2.52, 5.05, 10.39], [3.79, 6.31, 12.15], [2.49, 5.03, 13.9], [3.68, 6.36, 15.58], [2.68, 4.9, 17.46], [-0.99, 7.02, 28.85], [0.02, 5.0, 28.94], [0.02, 5.01, 26.57], [-0.99, 7.02, 26.63], [-0.99, 7.02, 24.28], [0.02, 5.0, 24.28], [0.02, 5.01, 21.98], [-1.0, 7.03, 21.94], [-1.01, 7.0, 19.73], [0.02, 5.01, 19.68], [2.04, 6.01, 28.85], [3.05, 3.99, 28.94], [3.05, 4.0, 26.57], [2.04, 6.01, 26.63], [2.04, 6.01, 24.28], [3.05, 3.99, 24.28], [3.06, 4.0, 21.98], [2.04, 6.02, 21.93], [2.02, 6.03, 19.74], [3.02, 4.01, 19.47], [-2.0, 3.99, 28.85], [-0.99, 1.97, 28.94], [-0.99, 1.98, 26.57], [-2.0, 3.99, 26.63], [-2.0, 3.99, 24.28], [-0.99, 1.98, 24.28], [-0.98, 1.97, 21.98], [-2.01, 3.99, 21.94], [-1.97, 3.98, 19.74], [-0.98, 2.0, 19.49], [1.03, 2.98, 28.85], [-3.01, 6.01, 28.94], [-3.01, 6.01, 26.57], [1.03, 2.98, 26.63], [1.03, 2.98, 24.28], [-3.01, 6.01, 24.28], [-3.02, 6.01, 21.98], [1.04, 2.98, 21.94], [1.04, 3.01, 19.74], [-2.99, 6.0, 19.5], [0.02, 10.05, 28.85], [1.03, 8.03, 28.94], [1.03, 8.03, 26.57], [0.02, 10.05, 26.63], [0.02, 10.05, 24.28], [1.03, 8.03, 24.28], [1.02, 8.04, 21.98], [0.02, 10.05, 21.88], [0.02, 10.05, 19.62], [1.02, 8.01, 19.48]], "relaxed_positions_A": [[2.52, 7.57, 6.9], [-1.26, 3.78, 8.61], [-2.52, 2.52, 10.39], [-1.26, 3.79, 12.15], [2.52, 7.57, 13.86], [-1.26, 3.85, 15.78], [2.5, 7.57, 17.45], [-2.52, 5.05, 6.9], [-1.26, 6.31, 8.61], [-2.52, 5.05, 10.39], [-1.26, 6.31, 12.15], [-2.49, 5.07, 13.9], [-1.2, 6.3, 15.78], [-2.7, 5.23, 17.51], [0.0, 10.09, 6.9], [-3.79, 6.31, 8.61], [0.0, 0.0, 10.39], [1.26, 1.26, 12.15], [-5.05, 5.05, 13.92], [1.31, 1.37, 15.59], [0.0, -0.0, 16.96], [0.0, 2.52, 6.9], [1.26, 3.78, 8.61], [0.0, 2.52, 10.39], [1.26, 3.79, 12.15], [-0.02, 2.56, 13.9], [1.2, 3.79, 15.77], [-0.18, 2.34, 17.5], [0.0, 5.05, 6.9], [1.26, 6.31, 8.61], [0.0, 5.05, 10.39], [1.26, 6.31, 12.15], [-0.0, 5.04, 13.93], [1.25, 6.24, 15.77], [0.01, 5.03, 17.68], [0.0, 7.57, 6.9], [1.26, 8.83, 8.61], [0.0, 7.57, 10.39], [1.26, 8.83, 12.15], [0.03, 7.53, 13.9], [-3.68, 3.75, 15.58], [0.15, 7.74, 17.48], [-2.52, 7.57, 6.9], [-1.26, 8.83, 8.61], [2.52, 2.52, 10.39], [3.79, 3.79, 12.15], [-2.52, 7.57, 13.86], [-1.3, 8.73, 15.57], [-2.51, 7.59, 17.45], [2.52, 5.05, 6.9], [3.79, 6.31, 8.61], [2.52, 5.05, 10.39], [3.79, 6.31, 12.15], [2.49, 5.02, 13.9], [3.68, 6.35, 15.58], [2.7, 4.9, 17.46], [-0.99, 7.02, 28.87], [0.02, 5.0, 28.96], [0.02, 5.01, 26.58], [-0.99, 7.02, 26.65], [-0.99, 7.02, 24.29], [0.02, 5.01, 24.29], [0.02, 5.01, 21.99], [-1.0, 7.03, 21.94], [-1.0, 7.0, 19.72], [0.02, 5.01, 19.69], [2.04, 6.02, 28.87], [3.05, 3.99, 28.96], [3.05, 4.0, 26.58], [2.04, 6.01, 26.65], [2.04, 6.02, 24.29], [3.05, 4.0, 24.29], [3.06, 4.0, 21.99], [2.05, 6.02, 21.94], [2.01, 6.03, 19.72], [3.02, 4.01, 19.5], [-2.0, 4.0, 28.87], [-0.99, 1.98, 28.96], [-0.99, 1.98, 26.58], [-2.0, 4.0, 26.65], [-2.0, 4.0, 24.29], [-0.99, 1.98, 24.29], [-0.99, 1.97, 21.99], [-2.01, 3.99, 21.94], [-1.97, 3.98, 19.72], [-0.97, 2.0, 19.52], [1.03, 2.99, 28.87], [-3.01, 6.01, 28.96], [-3.01, 6.02, 26.58], [1.03, 2.99, 26.65], [1.03, 2.99, 24.29], [-3.01, 6.02, 24.29], [-3.02, 6.01, 21.99], [1.04, 2.98, 21.94], [1.04, 3.01, 19.72], [-2.99, 6.0, 19.53], [0.02, 10.05, 28.87], [1.03, 8.03, 28.96], [1.03, 8.04, 26.58], [0.02, 10.05, 26.65], [0.02, 10.05, 24.29], [1.03, 8.03, 24.29], [1.03, 8.04, 21.99], [0.02, 10.05, 21.89], [0.02, 10.05, 19.61], [1.02, 8.01, 19.5]], "largest_force_eV_per_A": 0.013}, "run_times": ["structure search with the learned potential PET-MAD and D3 (106 atoms): 125 s on 16 vCPUs (AMD EPYC).", "r²SCAN+rVV10 relaxation of a slab in our DFT code, 3 runs (50 to 106 atoms): 30 to 173 s each on 16 vCPUs (AMD EPYC, Intel Xeon).", "r²SCAN+rVV10 single point of a slab in our DFT code, 3 runs (50 to 106 atoms): 84 to 502 s each on 16 vCPUs (AMD EPYC)."]}